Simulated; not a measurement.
{"formula": "SrIr3B2", "space_group": "P6/mmm", "property": "orbital make-up of the electronic states", "method": {"name": "r²SCAN, with Löwdin's projections of the states", "program": "our DFT code", "known_error": "In our tests on 61 crystals, our DFT code and VASP agreed within 0.05 eV on a centre and 1 point on a share nine times in ten, but another choice of orbitals often changes a share by 10 to 60% of itself, and typically moves a centre by 0.1 eV, or by 0.3 for an early metal's d and 0.7 for a metal's p."}, "notes": ["Our DFT code projects the states on free atoms' orbitals, made orthogonal by Löwdin's method, and our own script averages over energy, so counts and shares are approximate.", "A shell's centre is the mean energy of the middle 80% of its filled states, over all its element's atoms, and its marks are the means around their 10% and 90% points. Its count includes its share of the bonds, so a formally empty shell has one too.", "Energies are from the Fermi level, and states are counted down to −12 eV, or −17 for B 2p. A shell may have gaps between its marks, so its centre is a mean and needn't be a level. Weight in a distant band can pull a mark far out, and the centre too.", "Densities of states are of both spins, and are converged to about 5%, except beside narrow peaks and in dips. Those at the Fermi level are averaged over about 0.1 eV, so beside a steep edge they take in its tail.", "The rest of the states lies in shells that aren't named, such as most elements' outer s, or in no orbital, as between the atoms. Most metals' empty p shells aren't projected on, so their neighbours' counts and shares take in part of that weight.", "The empty d shell of Sr is projected on for the shares, and not for the counts.", "The d shell of Sr is wide enough to take in part of the neighbours' states, so its weight at the Fermi level can be too high.", "These states are calculated without spin–orbit coupling, which would split Ir 5d."], "values": {"filled_shells": {"Ir 5d": {"electrons_per_atom": 8.0, "centre_eV": -3.49, "lower_mark_eV": -6.8, "upper_mark_eV": -1.4}, "B 2p": {"electrons_per_atom": 2.6, "centre_eV": -4.97, "lower_mark_eV": -7.8, "upper_mark_eV": -1.6}}, "states_at_the_fermi_level_per_eV_per_atom": 0.16, "mean_states_per_eV_per_atom_in_ranges_from_the_fermi_level": {"−1.5 to 0 eV": 0.39, "−0.3 to 0 eV": 0.17, "0 to 0.3 eV": 0.16, "0 to 1.5 eV": 0.27}, "shares_at_the_fermi_level_percent": {"Ir 5d": 49, "B 2p": 20, "Sr 4d": 15, "the rest": 17}, "states_at_the_fermi_level_per_eV_per_atom_of_its_element": {"Sr 4d": 0.15, "Ir 5d": 0.16, "B 2p": 0.096}}, "structure": {"cell": {"a": 5.686, "c": 2.934}, "sites": [["Sr", "1a", 0, 0, 0], ["Ir", "3g", 0.5, 0, 0.5], ["B", "2c", "1/3", "2/3", 0]], "relaxed_in": "r²SCAN", "starting_structure": "a calculated one, made by putting other elements into a structure from the Materials Project or the Crystallography Open Database and relaxing it with the learned potential PET-OMat"}, "ground_state": {"method": "r²SCAN", "program": "our DFT code", "energy_above_hull_meV_per_atom": 34, "magnetic_order": "none"}, "notes_on_the_results": {"notes": ["Within 1.5 eV of the Fermi level the density of states, per eV and atom and averaged over about 0.1 eV, is highest (1.07) at the lower end of that range. Within 1.5 eV of the Fermi level it is lowest (0.14) at +0.70 eV."]}, "run_times": {"this_property": ["Our DFT code, r²SCAN single point with density of states, 2 runs (6 atoms, 588 k-points, 3,718-point k-mesh for the density of states): 17 to 26 s each on 4 vCPUs (AMD EPYC).", "Of these, the runs added for the analysis of the shells (methods run: r²SCAN) used 1.7 vCPU-minutes.", "Of these, the runs added for the analysis of the Fermi level (methods run: r²SCAN) used 68 vCPU-seconds.", "A calculation may also rest on runs that weren't added for it."]}}